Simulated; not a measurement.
{"fragment": "CH2CH2CHC", "formula": "C4H5", "face": "Rh(211)", "about": "Part of a network of reactions for the thermal atomic layer deposition of Rh on itself. The slab was cut from the crystal at rev-vdW-DF2's lattice (a = 3.811 Å), and is 8.4 Å thick, with its lowest 50% of atoms held. It has (111) terraces three atoms wide, between (100) steps. In rev-vdW-DF2's tests of this slab with Cl, CO and an adatom, a finer k-mesh than the energies' moved an energy of adsorption by up to 0.02 eV (1.3%), a wider cell (where the site was the same) by 0.006 eV (0.4%), and more held layers by 0.03 eV (1.7%), where the percentages are of those energies' mean size. The clean slab has no moment in rev-vdW-DF2, but r²SCAN+rVV10 has a magnetic state that is 2 meV an atom lower, which isn't used.", "method": "Plane-wave PAW DFT. rev-vdW-DF2 made the structures and vibrations, from starts that learned potentials proposed, and r²SCAN+rVV10, optB88-vdW and RPBE are single points on those structures. optB88-vdW is close kin to rev-vdW-DF2, so their agreement shows little, and RPBE has no dispersion, so it binds large fragments too weakly. A star marks what is adsorbed. Each fragment is alone in its cell on a clean face, where a film that grows is crowded and rough. Energies are electronic, with no zero-point energy unless they say so. The slab is Rh72, with its lowest 36 atoms held, in a cell of 1.07 nm² by 25 Å, with a dipole correction. Its k-mesh is 2×2 shifted for structures and 3×3 for energies, which are extrapolated from a Gaussian smearing of 0.2 eV. Each energy had a search for lower electronic states. rev-vdW-DF2's also tested for a magnet, and the other methods have spin only where it found one. Free molecules and solids were relaxed in rev-vdW-DF2 too, in cells and meshes of their own, and each method has one cutoff for them and the slab. Atoms count as bonded within 1.22 times the sum of their covalent radii plus 0.1 Å, and hollows of different stacking aren't told apart. Wavenumbers are with the slab held still, so by the reduced mass the stretch of a bond to one of its atoms is too low, by up to about half where that atom is much the lighter.", "search": "The learned potential PET-MAD relaxed 112 starts, which were made by docking it at random sites. It then tried 64 changes to the lowest. Another learned potential relaxed 144 more starts. DFT relaxed 5 of the proposed structures.", "known_errors": ["Against 9 binding energies of H, O and small molecules on Ru, Rh and Ir, derived from measurements, the mean absolute error was 0.33 eV (29% of the mean size) in rev-vdW-DF2, 0.49 (43%) in r²SCAN+rVV10, 0.33 (29%) in optB88-vdW and 0.29 (25%) in RPBE. In rev-vdW-DF2, all of them were too strong. RPBE's error is mostly that of NH₃ and two alkanes, which it binds too weakly or not at all. In rev-vdW-DF2, 7 differences between them of over 0.2 eV (0.61 on average) were 25% off, and 100% had the right sign. So rev-vdW-DF2 missed our pass mark (0.2 eV and 25%, with differences under 50% off and 85% right in sign). Trends between faces are barely tested. No measured case had a halogen, a precursor or a large ligand, or was on Mo or a compound.", "A random 75 early fragments were searched again, about three times as hard and from another seed. In rev-vdW-DF2 that found a state over 0.1 eV lower (3% of a mean formation energy) in 6 of them, by at most 0.8 eV. The larger ones among them had had about 50 to 65 starts on PET-MAD, where later ones have 112."], "first_starts_that_became_something_else_on_PET-MAD": {"cyclo[CH(C)CH2CH2]*": 11, "CH2CH2CCH*": 1}, "formation_energy_eV": {"reaction": "4 CH4(g) → CH2CH2CHC* + 5.5 H2(g)", "rev-vdW-DF2": 2.91, "r²SCAN+rVV10": 3.13, "optB88-vdW": 3.0, "RPBE": 4.47, "range": "1.56 eV, 46% of their mean size (0.22 eV without RPBE)", "signs": "agree"}, "in_rev-vdW-DF2": {"bonded": "C to 3 Rh; C to 1 Rh (×2)", "bonds_to_the_slab_Å": {"C1–Rh(s)": [2.01, 2.01, 2.02], "C2–Rh(s)": [2.2], "C7–Rh(s)": [2.06]}, "own_bonds_Å": {"C1–C2": 1.44, "C2–H3": 1.1, "C2–C4": 1.52, "C4–H5": 1.11, "C4–H6": 1.1, "C4–C7": 1.52, "C7–H8": 1.1, "C7–H9": 1.1}, "bader_charge_e": -0.4, "bader_charges_e": {"C1": -0.33, "C2": -0.09, "H3": 0.04, "C4": 0.05, "H5": 0.01, "H6": 0.01, "C7": -0.13, "H8": 0.01, "H9": 0.02}, "work_function_eV": {"clean": 5.15, "with_it": 4.69}, "d_band_centre_of_the_bonded_atoms_when_clean_eV": -1.76, "largest_move_of_a_slab_atom_Å": 0.15, "wavenumbers_cm-1": "96 133 172 317 336 394 438 489 584 646 787 841 873 1003 1022 1070 1139 1178 1247 1317 1388 1404 2832 2931 2936 2943 2988", "poses_and_their_eV_above_it_on_the_structures_mesh": [["C to 3 Rh; C to 1 Rh (×2)", 0.0], ["C to 3 Rh; C to 1 Rh; C to 2 Rh; H to 1 Rh", 0.05], ["C to 3 Rh; C to 1 Rh (×2)", 0.11], ["C to 4 Rh; C to 1 Rh (×2)", 0.19], ["C to 4 Rh; C to 1 Rh (×2)", 0.24]], "structure_Å": "C1 0.00 0.00 0.12; C2 -0.06 -0.89 1.25; H3 0.95 -1.15 1.63; C4 -1.09 -0.78 2.36; H5 -0.68 -0.11 3.14; H6 -1.19 -1.77 2.84; C7 -2.46 -0.28 1.90; H8 -3.27 -0.60 2.57; H9 -2.47 0.82 1.80; Rh(s) 0.80 -1.01 -1.43; Rh(s) -1.34 0.68 -1.22; Rh(s) 1.11 1.53 -0.59; Rh(s) -0.63 -2.65 0.06; Rh(s) -2.85 -1.09 0.05"}, "run_times": ["a search for a fragment's poses with the learned potential PET-MAD (81 atoms): 602 s on 16 vCPUs (AMD EPYC).", "relaxations with a learned potential, and not DFT (81 atoms): 22 s on one shared H100.", "rev-vdW-DF2 relaxation of a slab, 6 runs (72 to 81 atoms): 34 to 285 s each on 16 vCPUs (AMD EPYC, Intel Xeon).", "rev-vdW-DF2 single point on a slab, with a search for lower electronic states, 4 runs (72 to 81 atoms): 25 to 565 s each on 16 vCPUs (AMD EPYC, Intel Xeon).", "r²SCAN+rVV10 single point on a slab, with a search for lower electronic states, 2 runs (72 to 81 atoms): 122 to 215 s each on 16 vCPUs (AMD EPYC).", "optB88-vdW single point on a slab, with a search for lower electronic states, 2 runs (72 to 81 atoms): 38 to 96 s each on 16 vCPUs (AMD EPYC, Intel Xeon).", "RPBE single point on a slab, with a search for lower electronic states, 2 runs (72 to 81 atoms): 29 to 51 s each on 16 vCPUs (AMD EPYC).", "rev-vdW-DF2 force constants of an adsorbate by finite differences in the DFT code, 2 runs (81 atoms): 400 to 1,112 s each on 16 vCPUs (AMD EPYC, Intel Xeon)."]}